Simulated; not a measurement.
{"formula": "Hf2Ir2Sn", "space_group": "P4/mbm", "property": "optical response and colour of a metal", "method": {"name": "r²SCAN", "program": "dft", "known_error": "In our tests on 21 metals, its reflectance near 633 nm missed the measured one by 4 percentage points in the median, but by 19 to 28 in copper, TiN and AuAl₂, and in an earlier test by 38 in VN."}, "notes": ["The spectrum is that of independent particles, without local fields or spin–orbit coupling. The free electrons' damping isn't calculated, but taken as 0.1 eV. The transitions between bands are smeared by 0.1 eV, and their lifetimes, which would smooth peaks and dips, are left out.", "A reflectance is a flat surface's at normal incidence, and the colour is that of its mirror reflection in daylight. They and ε are means over polarisations. The film is free-standing and has that mean ε, and the sunlight is AM1.5G. The sphere is far smaller than the wavelength, and a value for a range is a mean over photon energy. The dip is the lowest clear local minimum from 390 to 750 nm, and its place is only rough.", "The lowest plasmon is taken as the first energy at which ε₁ rises through zero with an ε₂ under 2, or under 5 if that zero is sharp. The strongest peak of energy loss can lie far higher. Over 8 eV ε₁ often grazes zero, so the plasmon can be many eV wide, and another zero could have counted. Its energy hasn't been tested against measurement."], "structure": {"cell": {"a": 7.72, "c": 3.135}, "sites": [["Hf", "4g", 0.1601, 0.6601, 0], ["Ir", "4h", 0.3671, 0.8671, 0.5], ["Sn", "2b", 0, 0, 0.5]], "relaxed_in": "r²SCAN", "starting_structure": "a calculated one from the Open Quantum Materials Database"}, "values": {"unscreened_plasma_energy_of_free_electrons_eV": 2.88, "least_unscreened_plasma_energy_over_polarisations_eV": 2.81, "polarisation_of_plasmon_and_onset": "none, as they are those of the mean ε", "lowest_plasmon_eV": 14.24, "interband_onset_eV": null, "reflectance_percent": {"450 nm": 49, "550 nm": 49, "633 nm": 52, "650 nm": 54}, "permittivity_at_633_nm": {"ε1": -0.32, "ε2": 19}, "dip_in_reflectance": {"wavelength_nm": 420, "reflectance_percent": 47}, "interband_ε2": {"0.5 eV": 43, "0.75 eV": 71, "1 eV": 47, "1.25 eV": 48, "1.5 eV": 38, "2 eV": 18, "3 eV": 17, "5 eV": 14}, "plasmonic_quality_−ε1/ε2_at_633_nm": 0.02, "colour_CIELAB": {"L*": 76, "a*": 0, "b*": 0, "C*": 0}, "sunlight_absorbed_by_an_opaque_piece_percent": 42, "daylight_through_a_10_nm_film_percent": 24, "width_of_hyperbolic_range_eV": 0.0, "absorption_of_a_small_sphere_in_water_um2_per_um3": {"400 to 700 nm": 12, "700 to 1350 nm": 3.8}, "mean_interband_ε2_from_800_to_2500_nm": 52}, "ground_state": {"method": "r²SCAN", "program": "dft", "energy_above_hull_meV_per_atom": 60, "magnetic_order": "none"}, "notes_on_the_results": {"notes": ["The free electrons' plasma energy is 2.88 eV (2.9 across c and 2.8 along c). The mean ε₁ first rises through zero at 0.35 eV, but with an ε₂ of 55 that is too damped to count as a plasmon. The lowest zero that is sharp, or has little loss, is the plasmon at 14.24 eV.", "Up to 8 eV, the mean ε₂ of the transitions between bands has a local peak of 73 at 0.7 eV. It is already over 1 at 0.3 eV, the lowest energy that is looked at, so no onset is given. A clear window, in which it stays under 1 just above the plasmon, is looked for only where the plasmon lies under 5 eV.", "At 633 nm, by axis, ε is 1.1 + 16i across c and −3.2 + 24i along c. Depending on the polarisation, it reflects 49% across c and 59% along c, a contrast of 10 points.", "The absorption of a small sphere of it in water has no strong, clear peak between 0.5 and 5 eV, but rises to 38 μm² per μm³ by 5 eV. The sphere's plasmon needs ε₁ near −3.5 and a small ε₂.", "From 3.50 eV to 4.29 eV, ε₁ is negative for one polarisation and positive for another, and that is the widest of several such stretches. But to count as hyperbolic it has to be larger in size than ε₂ in both, and no such range is 0.05 eV wide. Within that stretch it comes nearest at 3.61 eV, where ε is 2.2 + 18i across c and −2.3 + 18i along c."]}, "run_times": {"this_property": ["r²SCAN single point with independent-particle optics (10 atoms, 350 k-points, 175-point k-mesh for the optics, 197 bands, k·p interpolation between the k-points): 2.4 min on 4 vCPUs (AMD EPYC)."]}}